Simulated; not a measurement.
{"formula": "TlTi2F7", "space_group": "Cmmm", "property": "refractive index and optical absorption", "method": {"name": "r²SCAN+U by independent particles, moved to HSE06's gap, without excitons, local fields, phonons or spin–orbit coupling", "program": "dft", "known_error": "We have no test on magnets, and in our tests on 54 other crystals with direct gaps over 1.2 eV, it missed the refractive index measured below the gap by 3% on average."}, "notes": ["In a magnet one shift for all transitions is crude, and those within an ion's own shell, which colour many such crystals, are missing. If p, d or f levels of Tl form a band edge, spin–orbit coupling mixes them, which can brighten a weak or forbidden transition, though not one that parity forbids, and can shrink the spread between polarisations.", "The onsets share the error of HSE06's gap. In our tests on 44 magnetic insulators of 3d metals, HSE06 missed the measured gap, mostly an edge of absorption, by 0.7 eV on average, and was usually too wide.", "The remaining notes are on the crystal's structure and ground state.", "In our tests on five chlorides and bromides, the gap in r²SCAN with a U was up to 1.5 eV too narrow. We have tested no fluoride, whose gap may be several eV too narrow.", "r²SCAN+U can choose the wrong magnetic order, or give one to a crystal that really has none.", "A U can give moments to a compound with one d electron that really has none, as it does the metal SrVO₃, and VO₂, whose ions really pair."], "caution": "Some of these results are doubtful; see the notes after them.", "structure": {"cell": {"a": 6.331, "b": 10.829, "c": 4.022}, "sites": [["Tl", "2a", 0, 0, 0], ["Ti", "4j", 0, 0.3115, 0.5], ["F", "2c", 0.5, 0, 0.5], ["F", "4i", 0, 0.3052, 0], ["F", "8q", 0.1931, 0.1491, 0.5]], "relaxed_in": "r²SCAN+U (U = 1.4 eV on Ti)", "starting_structure": "a calculated one from the Alexandria database"}, "values": {"refractive_index_at_long_wavelengths": 1.67, "electronic_permittivity": 2.78, "refractive_index_at_589_nm": 1.69, "refractive_index_at_589_nm_by_polarisation": {"along a": 1.71, "along b": 1.68, "along c": 1.68}, "birefringence_at_long_wavelengths": 0.035, "birefringence_at_589_nm": 0.037, "abbe_number": 43, "onset_of_direct_absorption_at_1_per_μm_eV": 3.37, "onset_above_band_gap_eV": 0.21, "onset_of_direct_absorption_at_10_per_μm_eV": 5.38, "direct_absorption_at_589_nm_per_μm": 0, "efficiency_of_an_ideal_solar_cell_0.5_μm_thick_by_direct_absorption_percent": 0.7}, "ground_state": {"method": "r²SCAN+U", "program": "dft", "energy_above_hull_meV_per_atom": 16, "magnetic_order": "antiferromagnetic"}, "notes_on_the_results": {"notes": ["Every transition is moved up by 1.25 eV, which makes the least direct gap 3.17 eV, as in HSE06. That is also its band gap, to within 0.02 eV.", "The transition across r²SCAN+U's least direct gap is forbidden or nearly so: its Kane energy 2|p|²/m is under 0.01 eV. No transition at that point up to 3.0 eV higher has a mean Kane energy of 1 eV.", "Some polarisation reaches 1 per μm at 3.31 eV, but from 4.37 to 4.99 eV none does, and only at 5.37 eV do they all. By axis, it is first reached at 3.31 eV along a, 5.31 eV along b and 3.37 eV along c. In between, the strongest absorption falls back to 0.00 per μm, at 3.62 eV.", "Up to 10 eV, the mean ε₂, smoothed by 0.1 eV, has 5 peaks, of which the lowest in energy and the most prominent are 0.78 at 5.4 eV, 0.60 at 6.8 eV, 4.8 at 8.5 eV and 4.3 at 9.4 eV.", "Sunlight (AM1.5G) offers 1.2 mA/cm² above the band gap of 3.16 eV, of which a film 500 nm thick on a mirror, with no reflection at its front, absorbs 0.3. With only the radiative loss of a perfect absorber with that gap, a film's efficiency would be 0.7%.", "A weaker band lies below the main absorption, and the onset at 1 per μm may be either's."]}, "run_times": {"this_property": ["HSE06 single point with band energies (20 atoms, 36 k-points, bands at 5 k-points, spin-polarised): 40 s on 16 vCPUs (Intel Xeon).", "r²SCAN+U single point with independent-particle optics (20 atoms, 144 k-points, 36-point k-mesh for the optics, 166 bands, k·p interpolation between the k-points, spin-polarised): 50 s on 16 vCPUs (Intel Xeon).", "r²SCAN+U single point with independent-particle optics (20 atoms, 144 k-points, 1 k-point for the optics, 49 empty bands, spin-polarised): 10 s on 16 vCPUs (AMD EPYC).", "Together these used 27 vCPU-minutes."]}}